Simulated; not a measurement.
{"formula": "KCrSn2Br8", "space_group": "P-1", "property": "refractive index and optical absorption", "method": {"name": "r²SCAN+U+rVV10 by independent particles, moved to HSE06's gap, without excitons, local fields, phonons or spin–orbit coupling", "program": "dft", "known_error": "We have no test on magnets, and in our tests on 54 other crystals with direct gaps over 1.2 eV, it missed the refractive index measured below the gap by 3% on average."}, "notes": ["In a magnet one shift for all transitions is crude, and those within an ion's own shell, which colour many such crystals, are missing.", "The onsets share the error of HSE06's gap. In our tests on 44 magnetic insulators of 3d metals, HSE06 missed the measured gap, mostly an edge of absorption, by 0.7 eV on average, and was usually too wide.", "Coordinates of k are in the reciprocal axes of the conventional cell.", "The remaining notes are on the crystal's structure and ground state.", "In our tests on five chlorides and bromides, the gap in r²SCAN with a U was up to 1.5 eV too narrow.", "r²SCAN+U+rVV10 can choose the wrong magnetic order, or give one to a crystal that really has none."], "caution": "The crystal's structure or ground state is in some doubt; see the notes after the results.", "structure": {"cell": {"a": 6.917, "b": 6.878, "c": 8.496, "alpha": 89.8, "beta": 109.22, "gamma": 99.6}, "sites": [["K", "1a", 0, 0, 0], ["Cr", "1b", 0, 0, 0.5], ["Sn", "2i", 0.6551, 0.5451, 0.2729], ["Br", "2i", 0.1043, 0.7126, 0.3895], ["Br", "2i", 0.2218, 0.2239, 0.3674], ["Br", "2i", 0.2536, 0.5487, 1.0068], ["Br", "2i", 0.3151, 0.04, 0.7681]], "relaxed_in": "r²SCAN+U+rVV10 (U = 1 eV on Cr)", "starting_structure": "a calculated one from the Alexandria database"}, "values": {"refractive_index_at_long_wavelengths": 2.13, "electronic_permittivity": 4.52, "refractive_index_at_589_nm": 2.26, "refractive_index_at_589_nm_by_polarisation": {"at 39° from b": 2.2, "at 18° from c": 2.25, "at 51° from b": 2.32}, "birefringence_at_long_wavelengths": 0.093, "birefringence_at_589_nm": 0.121, "abbe_number": null, "onset_of_direct_absorption_at_1_per_μm_eV": 2.59, "onset_above_band_gap_eV": 0.23, "onset_of_direct_absorption_at_10_per_μm_eV": 3.33, "direct_absorption_at_589_nm_per_μm": 0, "efficiency_of_an_ideal_solar_cell_0.5_μm_thick_by_direct_absorption_percent": 10.3}, "ground_state": {"method": "r²SCAN+U+rVV10", "program": "dft", "energy_above_hull_meV_per_atom": 48, "magnetic_order": "ferromagnetic", "kind_of_order_is_decided_in_this_method": false}, "notes_on_the_results": {"notes": ["Every transition is moved up by 0.77 eV, which makes the least direct gap 2.46 eV, as in HSE06. The band gap in HSE06 is 2.36 eV, and without a phonon or the flip of a spin nothing is absorbed between the two.", "The transition across r²SCAN+U+rVV10's least direct gap, at a point near k = (0.36, 0.06, −0.33), is weak: its Kane energy 2|p|²/m is 0.04 eV, as a mean over polarisations. The first transition at that point whose mean Kane energy is 1 eV or more lies 2.34 eV higher.", "Some polarisation reaches 1 per μm at 2.49 eV, and at 2.88 eV all of them do, a spread of 0.39 eV. The first polarisation lies at 45° from c and the last at 54° from c, 58° apart.", "Up to 9 eV, the mean ε₂, smoothed by 0.1 eV, has a peak of 8.8 at 5.8 eV.", "The mean index rises by 0.1646 from 656 to 486 nm, for an Abbe number of 7.6, which doesn't count, since the crystal absorbs at or near those wavelengths.", "Sunlight (AM1.5G) offers 8.0 mA/cm² above the band gap of 2.36 eV, of which a film 500 nm thick on a mirror, with no reflection at its front, absorbs 5.5 by direct transitions. With only the radiative loss of a perfect absorber with that gap, a film's efficiency would be 10.3%.", "The remaining notes are on the crystal's structure and ground state.", "The crystal's relaxation moved far from the starting structure.", "The crystal's strongest bonds, judged by their lengths, formed layers before its relaxation, and now form a three-dimensional network.", "The magnetic order is undecided, since the lowest states are too close to rank with confidence.", "The gap depends on the order: in r²SCAN+U+rVV10 and on the same k-points, another state, with opposed spins and no net moment, has a gap that is 0.11 eV wider."]}, "run_times": {"this_property": ["HSE06 single point with band energies (12 atoms, 18 k-points, bands at 8 k-points, spin-polarised): 32 s on 16 vCPUs (Intel Xeon).", "r²SCAN+U+rVV10 single point with independent-particle optics (12 atoms, 120 k-points, 60-point k-mesh for the optics, 126 bands, k·p interpolation between the k-points, spin-polarised): 73 s on 16 vCPUs (Intel Xeon).", "r²SCAN+U+rVV10 single point with independent-particle optics (12 atoms, 120 k-points, 1 k-point for the optics, 29 empty bands, spin-polarised): 75 s on 16 vCPUs (Intel Xeon).", "Together these used 48 vCPU-minutes."]}}